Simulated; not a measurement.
{"formula": "Sr5Ir2Zn5", "space_group": "C2/m", "property": "orbital make-up of the electronic states", "method": {"name": "r²SCAN, with Löwdin's projections of the states", "program": "our DFT code", "known_error": "In our tests on 61 crystals, our DFT code and VASP agreed within 0.05 eV on a centre and 1 point on a share nine times in ten, but another choice of orbitals often changes a share by 10 to 60% of itself, and typically moves a centre by 0.1 eV, or by 0.3 for an early metal's d and 0.7 for a metal's p."}, "notes": ["Our DFT code projects the states on free atoms' orbitals, made orthogonal by Löwdin's method, and our own script averages over energy, so counts and shares are approximate.", "A shell's centre is the mean energy of the middle 80% of its filled states, over all its element's atoms, and its marks are the means around their 10% and 90% points. Its count includes its share of the bonds, so a formally empty shell has one too.", "In our tests against measurement (in arXiv:1505.05245 and arXiv:2007.11150), r²SCAN put the d states of Zn and Cd 1.6 to 3.2 eV too high.", "Energies are from the Fermi level, and states are counted down to −12 eV, or −17 for Zn 3d. A shell may have gaps between its marks, so its centre is a mean and needn't be a level. Weight in a distant band can pull a mark far out, and the centre too.", "Densities of states are of both spins, and are converged to about 5%, except beside narrow peaks and in dips. Those at the Fermi level are averaged over about 0.1 eV, so beside a steep edge they take in its tail.", "The empty d shell of Sr is projected on for the shares, and not for the counts.", "The d shell of Sr is wide enough to take in part of the neighbours' states, so its weight at the Fermi level can be too high.", "These states are calculated without spin–orbit coupling, which would split Ir 5d."], "caution": "Some of these results are doubtful; see the notes after them.", "structure": {"cell": {"a": 16.307, "b": 4.281, "c": 12.063, "beta": 129.36}, "sites": [["Sr", "2a", 0, 0, 0], ["Sr", "4i", 0.3033, 0, 0.4229], ["Sr", "4i", 0.3847, 0, 0.1844], ["Ir", "4i", 0.3879, 0, 0.7415], ["Zn", "2c", 0, 0, 0.5], ["Zn", "4i", 0.0688, 0, 0.3177], ["Zn", "4i", 0.2928, 0, 0.8381]], "relaxed_in": "r²SCAN", "starting_structure": "a calculated one from the Alexandria database"}, "values": {"filled_shells": {"Ir 5d": {"electrons_per_atom": 8.8, "centre_eV": -2.02, "lower_mark_eV": -3.3, "upper_mark_eV": -1.3}, "Zn 3d": {"electrons_per_atom": 10.0, "centre_eV": -7.31, "lower_mark_eV": -7.4, "upper_mark_eV": -7.1}}, "states_at_the_fermi_level_per_eV_per_atom": 0.49, "mean_states_per_eV_per_atom_in_ranges_from_the_fermi_level": {"−1.5 to 0 eV": 0.43, "−0.3 to 0 eV": 0.44, "0 to 0.3 eV": 0.57, "0 to 1.5 eV": 0.67}, "shares_at_the_fermi_level_percent": {"Sr 4d": 46, "Ir 5d": 13, "Zn 3d": 1, "the rest": 41}, "states_at_the_fermi_level_per_eV_per_atom_of_its_element": {"Sr 4d": 0.54, "Ir 5d": 0.39, "Zn 3d": 0.007}}, "ground_state": {"method": "r²SCAN", "program": "our DFT code", "energy_above_hull_meV_per_atom": 48, "magnetic_order": "none"}, "notes_on_the_results": {"notes": ["Within 1.5 eV of the Fermi level the density of states, per eV and atom and averaged over about 0.1 eV, is highest (0.84) at +1.05 eV. Within 1.5 eV of the Fermi level it is lowest (0.31) at −0.90 eV.", "The rest of the states lies in shells that aren't named, such as most elements' outer s, or in no orbital, as between the atoms. At the Fermi level it is so large that the named shells are a poor description. Most metals' empty p shells aren't projected on, so their neighbours' counts and shares take in part of that weight."]}, "run_times": {"this_property": ["Our DFT code, r²SCAN single point with density of states, 2 runs (12 atoms, 9×9×9 k-mesh, 16×16×16 k-mesh for the density of states): 4.3 to 4.7 min each on 16 vCPUs (AMD EPYC).", "Of these, the runs added for the analysis of the shells (methods run: r²SCAN) used 75 vCPU-minutes.", "Of these, the runs added for the analysis of the Fermi level (methods run: r²SCAN) used 68 vCPU-minutes.", "A calculation may also rest on runs that weren't added for it."]}}